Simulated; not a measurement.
{"material": "amorphous Hf₀.₈Pr₀.₂O₁.₉ on GaN", "family": "amorphous insulators on GaN and silicon carbide", "design": {"channel": "GaN", "host": "Hf", "guest": "Pr", "share": 0.2, "nitrogen": 0}, "what": "one periodic stack of amorphous Hf₀.₈Pr₀.₂O₁.₉ and GaN(0001), with two interfaces", "formula": "Ga120Hf32Pr8H18N120O85", "method": "Quenched from the melt with the learned potential PET-MAD, and partly relaxed in r²SCAN (our DFT code) with the channel's inner planes held. The barriers use this stack's line-up, HSE06 edges for the channel, and dielectric-dependent PBE0 edges for the vibrating glass. The channel is two mirrored halves, whose backs are capped with hydrogen and face each other across a gap.", "check_against_measurements": {"summary": "Barriers for holes were compared with 18 photoemission values from three groups, mostly of simple oxides on GaN. A change of insulator within one group's values was 0.63 eV off, against 1.03 eV for predicting no change, but among the metal oxides alone it was hardly better than predicting no change. Barriers for electrons failed the same check (1.6 eV off, no better than no change), and oxynitrides, the interface's own dipole and the other properties are unchecked.", "properties": {"barrier for holes": {"bar": "missed, with an error in a change of 0.63 eV, where 0.5 was allowed and predicting no change gives 1.03", "least_change_taken_as_resolved": "0.65 eV"}}, "failed": {"barrier for electrons": "an error in a change of 1.63 eV, against a bar of 0.50 and 1.60 for predicting no change"}}, "known_limit": "Against 12 measured cases on GaN and SiC, ten of this method's conduction edges were within about 0.8 eV, as often high as low. MgO's was about 3 eV too low, and that of an oxide of Al and Ti 1.5 eV too high. So a change in the barrier for electrons between insulators was no better than predicting none. Where our DFT code holds a lanthanide's 4f shell in the core, it uses pslibrary's PAW files with an added f projector. That projector was set by agreement with VASP, so a repeat in VASP isn't wholly independent.", "caveats": ["The learned potential treated Pr as La. DFT has Pr with its 4f shell in the core, so the edges leave out any 4f levels.", "By our own rule, a cell is partly crystallised if its cations' strongest Bragg peak is over half a perfect crystal's. Glassy ones have 0.15 to 0.4 of it, and some lie between.", "The hybrid's gaps of these glasses can miss those of real films by about 2 eV either way. Silica's is 9.9 eV against a measured 8.9 (Afanas'ev and Stesmans, 2000), and MgO's barriers on GaN are 2.3 eV for holes and 0.1 for electrons, against a measured 1.2 and 2.8 (Supardan and colleagues, 2019)."], "against_photoemission": "This very pair wasn't compared. In the check's HfO₂ on GaN, the barrier for holes is 0.31 eV above the median of 2 series of measurements (whose values span 1.3 eV). This design may miss by another amount.", "quench_ps": 13.8, "partly_crystallised": false, "strongest_bragg_peak_of_the_cations": 0.232, "barriers_ev": {"electrons": 1.71, "holes": 1.235}, "r2scan_gap_at_one_k_point_ev": 2.425, "largest_force_left_ev_angstrom": 0.101, "structure_from_learned_potential": {"lattice_angstrom": [[9.567, 5.524, 0.0], [-9.567, 5.524, 0.0], [0.0, 0.0, 47.305]], "sites_fractional": [["Ga", 0.0071, 0.5068, 0.5917], ["Ga", 0.1712, 0.8361, 0.5906], ["Ga", 0.008, 0.0052, 0.5945], ["Ga", 0.1723, 0.3391, 0.5952], ["Ga", 0.342, 0.6709, 0.5953], ["Ga", 0.3386, 0.171, 0.5928], ["Ga", 0.5108, 0.5039, 0.5943], ["Ga", 0.674, 0.8358, 0.5929], ["Ga", 0.5037, 0.0022, 0.592], ["Ga", 0.6722, 0.3365, 0.5898], ["Ga", 0.8419, 0.6749, 0.5923], ["Ga", 0.8384, 0.1683, 0.5916], ["N", 0.1755, 0.6695, 0.5795], ["N", 0.338, 0.0047, 0.579], ["N", 0.1738, 0.1743, 0.5804], ["N", 0.3427, 0.5045, 0.5812], ["N", 0.5057, 0.8352, 0.5799], ["N", 0.5044, 0.3365, 0.5791], ["N", 0.6728, 0.6698, 0.5793], ["N", 0.839, 0.0021, 0.5797], ["N", 0.6703, 0.1674, 0.5787], ["N", 0.8399, 0.5061, 0.579], ["N", 0.0066, 0.8398, 0.5786], ["N", 0.0056, 0.3382, 0.5795], ["Ga", 0.1685, 0.6669, 0.5381], ["Ga", 0.3341, 0.0012, 0.5379], ["Ga", 0.1673, 0.1678, 0.5389], ["Ga", 0.3346, 0.5005, 0.5393], ["Ga", 0.5004, 0.8328, 0.5385], ["Ga", 0.4997, 0.3339, 0.5379], ["Ga", 0.667, 0.6667, 0.5382], ["Ga", 0.8341, 0.9997, 0.5384], ["Ga", 0.667, 0.1661, 0.5376], ["Ga", 0.8346, 0.5015, 0.5377], ["Ga", 0.0005, 0.8346, 0.5379], ["Ga", 0.0013, 0.334, 0.5382], ["N", 0.0, 0.5, 0.5247], ["N", 0.1667, 0.8333, 0.5247], ["N", 0.0, 0.0, 0.5247], ["N", 0.1667, 0.3333, 0.5247], ["N", 0.3333, 0.6667, 0.5247], ["N", 0.3333, 0.1667, 0.5247], ["N", 0.5, 0.5, 0.5247], ["N", 0.6667, 0.8333, 0.5247], ["N", 0.5, 0.0, 0.5247], ["N", 0.6667, 0.3333, 0.5247], ["N", 0.8333, 0.6667, 0.5247], ["N", 0.8333, 0.1667, 0.5247], ["Ga", 0.0, 0.5, 0.4833], ["Ga", 0.1667, 0.8333, 0.4833], ["Ga", 0.0, 0.0, 0.4833], ["Ga", 0.1667, 0.3333, 0.4833], ["Ga", 0.3333, 0.6667, 0.4833], ["Ga", 0.3333, 0.1667, 0.4833], ["Ga", 0.5, 0.5, 0.4833], ["Ga", 0.6667, 0.8333, 0.4833], ["Ga", 0.5, 0.0, 0.4833], ["Ga", 0.6667, 0.3333, 0.4833], ["Ga", 0.8333, 0.6667, 0.4833], ["Ga", 0.8333, 0.1667, 0.4833], ["N", 0.1667, 0.6667, 0.4698], ["N", 0.3333, 1.0, 0.4698], ["N", 0.1667, 0.1667, 0.4698], ["N", 0.3333, 0.5, 0.4698], ["N", 0.5, 0.8333, 0.4698], ["N", 0.5, 0.3333, 0.4698], ["N", 0.6667, 0.6667, 0.4698], ["N", 0.8333, 1.0, 0.4698], ["N", 0.6667, 0.1667, 0.4698], ["N", 0.8333, 0.5, 0.4698], ["N", 0.0, 0.8333, 0.4698], ["N", 1.0, 0.3333, 0.4698], ["Ga", 0.1667, 0.6667, 0.4284], ["Ga", 0.3333, 1.0, 0.4284], ["Ga", 0.1667, 0.1667, 0.4284], ["Ga", 0.3333, 0.5, 0.4284], ["Ga", 0.5, 0.8333, 0.4284], ["Ga", 0.5, 0.3333, 0.4284], ["Ga", 0.6667, 0.6667, 0.4284], ["Ga", 0.8333, 1.0, 0.4284], ["Ga", 0.6667, 0.1667, 0.4284], ["Ga", 0.8333, 0.5, 0.4284], ["Ga", 0.0, 0.8333, 0.4284], ["Ga", 1.0, 0.3333, 0.4284], ["N", 0.0, 0.5, 0.4149], ["N", 0.1667, 0.8333, 0.4149], ["N", 0.0, 0.0, 0.4149], ["N", 0.1667, 0.3333, 0.4149], ["N", 0.3333, 0.6667, 0.4149], ["N", 0.3333, 0.1667, 0.4149], ["N", 0.5, 0.5, 0.4149], ["N", 0.6667, 0.8333, 0.4149], ["N", 0.5, 0.0, 0.4149], ["N", 0.6667, 0.3333, 0.4149], ["N", 0.8333, 0.6667, 0.4149], ["N", 0.8333, 0.1667, 0.4149], ["Ga", 0.0, 0.5, 0.3735], ["Ga", 0.1667, 0.8333, 0.3735], ["Ga", 0.0, 0.0, 0.3735], ["Ga", 0.1667, 0.3333, 0.3735], ["Ga", 0.3333, 0.6667, 0.3735], ["Ga", 0.3333, 0.1667, 0.3735], ["Ga", 0.5, 0.5, 0.3735], ["Ga", 0.6667, 0.8333, 0.3735], ["Ga", 0.5, 0.0, 0.3735], ["Ga", 0.6667, 0.3333, 0.3735], ["Ga", 0.8333, 0.6667, 0.3735], ["Ga", 0.8333, 0.1667, 0.3735], ["N", 0.1667, 0.6667, 0.36], ["N", 0.3333, 1.0, 0.36], ["N", 0.1667, 0.1667, 0.36], ["N", 0.3333, 0.5, 0.36], ["N", 0.5, 0.8333, 0.36], ["N", 0.5, 0.3333, 0.36], ["N", 0.6667, 0.6667, 0.36], ["N", 0.8333, 1.0, 0.36], ["N", 0.6667, 0.1667, 0.36], ["N", 0.8333, 0.5, 0.36], ["N", 0.0, 0.8333, 0.36], ["N", 1.0, 0.3333, 0.36], ["H", 0.3333, 1.0, 0.3384], ["H", 0.1667, 0.1667, 0.3384], ["H", 0.3333, 0.5, 0.3384], ["H", 0.5, 0.8333, 0.3384], ["H", 0.6667, 0.6667, 0.3384], ["H", 0.6667, 0.1667, 0.3384], ["H", 0.8333, 0.5, 0.3384], ["H", 0.0, 0.8333, 0.3384], ["H", 1.0, 0.3333, 0.3384], ["Ga", 0.9968, 0.4953, 0.0006], ["Ga", 0.1653, 0.8304, 0.001], ["Ga", 0.9952, 0.0083, 0.0023], ["Ga", 0.1652, 0.3304, 0.9991], ["Ga", 0.3375, 0.6659, 0.0025], ["Ga", 0.3272, 0.161, 0.9997], ["Ga", 0.4967, 0.4946, 0.9993], ["Ga", 0.6662, 0.8283, 0.9991], ["Ga", 0.5012, 0.9969, 0.0006], ["Ga", 0.6586, 0.3301, 1.0], ["Ga", 0.8302, 0.6646, 0.9994], ["Ga", 0.8312, 0.1666, 0.9994], ["N", 0.1656, 0.6631, 0.0137], ["N", 0.3333, 0.9966, 0.013], ["N", 0.1669, 0.1683, 0.0145], ["N", 0.3321, 0.4964, 0.0132], ["N", 0.5024, 0.8324, 0.0142], ["N", 0.4937, 0.329, 0.0139], ["N", 0.663, 0.6616, 0.0134], ["N", 0.8233, 0.9983, 0.0141], ["N", 0.665, 0.1666, 0.0135], ["N", 0.83, 0.4972, 0.0125], ["N", 0.9982, 0.8351, 0.0127], ["N", 0.9982, 0.3299, 0.0136], ["Ga", 0.1665, 0.6661, 0.0551], ["Ga", 0.3338, 0.0001, 0.0547], ["Ga", 0.1674, 0.1676, 0.0552], ["Ga", 0.3333, 0.4987, 0.0548], ["Ga", 0.5012, 0.8338, 0.0552], ["Ga", 0.4992, 0.333, 0.0548], ["Ga", 0.6659, 0.666, 0.0546], ["Ga", 0.8312, 0.9998, 0.0551], ["Ga", 0.667, 0.1669, 0.0547], ["Ga", 0.8327, 0.4995, 0.0545], ["Ga", 0.9996, 0.8335, 0.0546], ["Ga", 1.0, 0.3324, 0.0547], ["N", 0.0, 0.5, 0.0684], ["N", 0.1667, 0.8333, 0.0684], ["N", 0.0, 0.0, 0.0684], ["N", 0.1667, 0.3333, 0.0684], ["N", 0.3333, 0.6667, 0.0684], ["N", 0.3333, 0.1667, 0.0684], ["N", 0.5, 0.5, 0.0684], ["N", 0.6667, 0.8333, 0.0684], ["N", 0.5, 0.0, 0.0684], ["N", 0.6667, 0.3333, 0.0684], ["N", 0.8333, 0.6667, 0.0684], ["N", 0.8333, 0.1667, 0.0684], ["Ga", 0.0, 0.5, 0.1098], ["Ga", 0.1667, 0.8333, 0.1098], ["Ga", 0.0, 0.0, 0.1098], ["Ga", 0.1667, 0.3333, 0.1098], ["Ga", 0.3333, 0.6667, 0.1098], ["Ga", 0.3333, 0.1667, 0.1098], ["Ga", 0.5, 0.5, 0.1098], ["Ga", 0.6667, 0.8333, 0.1098], ["Ga", 0.5, 0.0, 0.1098], ["Ga", 0.6667, 0.3333, 0.1098], ["Ga", 0.8333, 0.6667, 0.1098], ["Ga", 0.8333, 0.1667, 0.1098], ["N", 0.1667, 0.6667, 0.1233], ["N", 0.3333, 1.0, 0.1233], ["N", 0.1667, 0.1667, 0.1233], ["N", 0.3333, 0.5, 0.1233], ["N", 0.5, 0.8333, 0.1233], ["N", 0.5, 0.3333, 0.1233], ["N", 0.6667, 0.6667, 0.1233], ["N", 0.8333, 1.0, 0.1233], ["N", 0.6667, 0.1667, 0.1233], ["N", 0.8333, 0.5, 0.1233], ["N", 0.0, 0.8333, 0.1233], ["N", 1.0, 0.3333, 0.1233], ["Ga", 0.1667, 0.6667, 0.1647], ["Ga", 0.3333, 1.0, 0.1647], ["Ga", 0.1667, 0.1667, 0.1647], ["Ga", 0.3333, 0.5, 0.1647], ["Ga", 0.5, 0.8333, 0.1647], ["Ga", 0.5, 0.3333, 0.1647], ["Ga", 0.6667, 0.6667, 0.1647], ["Ga", 0.8333, 1.0, 0.1647], ["Ga", 0.6667, 0.1667, 0.1647], ["Ga", 0.8333, 0.5, 0.1647], ["Ga", 0.0, 0.8333, 0.1647], ["Ga", 1.0, 0.3333, 0.1647], ["N", 0.0, 0.5, 0.1782], ["N", 0.1667, 0.8333, 0.1782], ["N", 0.0, 0.0, 0.1782], ["N", 0.1667, 0.3333, 0.1782], ["N", 0.3333, 0.6667, 0.1782], ["N", 0.3333, 0.1667, 0.1782], ["N", 0.5, 0.5, 0.1782], ["N", 0.6667, 0.8333, 0.1782], ["N", 0.5, 0.0, 0.1782], ["N", 0.6667, 0.3333, 0.1782], ["N", 0.8333, 0.6667, 0.1782], ["N", 0.8333, 0.1667, 0.1782], ["Ga", 0.0, 0.5, 0.2196], ["Ga", 0.1667, 0.8333, 0.2196], ["Ga", 0.0, 0.0, 0.2196], ["Ga", 0.1667, 0.3333, 0.2196], ["Ga", 0.3333, 0.6667, 0.2196], ["Ga", 0.3333, 0.1667, 0.2196], ["Ga", 0.5, 0.5, 0.2196], ["Ga", 0.6667, 0.8333, 0.2196], ["Ga", 0.5, 0.0, 0.2196], ["Ga", 0.6667, 0.3333, 0.2196], ["Ga", 0.8333, 0.6667, 0.2196], ["Ga", 0.8333, 0.1667, 0.2196], ["N", 0.1667, 0.6667, 0.2331], ["N", 0.3333, 1.0, 0.2331], ["N", 0.1667, 0.1667, 0.2331], ["N", 0.3333, 0.5, 0.2331], ["N", 0.5, 0.8333, 0.2331], ["N", 0.5, 0.3333, 0.2331], ["N", 0.6667, 0.6667, 0.2331], ["N", 0.8333, 1.0, 0.2331], ["N", 0.6667, 0.1667, 0.2331], ["N", 0.8333, 0.5, 0.2331], ["N", 0.0, 0.8333, 0.2331], ["N", 1.0, 0.3333, 0.2331], ["H", 0.3333, 1.0, 0.2547], ["H", 0.1667, 0.1667, 0.2547], ["H", 0.3333, 0.5, 0.2547], ["H", 0.5, 0.8333, 0.2547], ["H", 0.6667, 0.6667, 0.2547], ["H", 0.6667, 0.1667, 0.2547], ["H", 0.8333, 0.5, 0.2547], ["H", 0.0, 0.8333, 0.2547], ["H", 1.0, 0.3333, 0.2547], ["O", 0.682, 0.0367, 0.6783], ["Hf", 0.1928, 0.5183, 0.6589], ["O", 0.1424, 0.5149, 0.9139], ["O", 0.466, 0.9122, 0.8007], ["O", 0.1561, 0.3387, 0.9603], ["O", 0.8949, 0.0032, 0.8682], ["Hf", 0.6988, 0.677, 0.6581], ["O", 0.8257, 0.7626, 0.9081], ["O", 0.5134, 0.9862, 0.7367], ["O", 0.9764, 0.0381, 0.9652], ["Hf", 0.5652, 0.8795, 0.7654], ["Hf", 0.9794, 0.6216, 0.8336], ["O", 0.3038, 0.1478, 0.9611], ["O", 0.8269, 0.5749, 0.8029], ["O", 0.5765, 0.7335, 0.794], ["Hf", 0.8545, 0.852, 0.724], ["Hf", 0.5343, 0.8625, 0.6586], ["O", 0.8404, 0.1794, 0.6307], ["Hf", 0.1934, 0.668, 0.9434], ["O", 0.9699, 0.0374, 0.7892], ["Hf", 0.7933, 0.1342, 0.8775], ["O", 0.554, 0.7132, 0.6812], ["O", 0.5362, 0.6493, 0.8484], ["O", 0.3476, 0.6752, 0.6353], ["O", 0.6452, 0.2411, 0.7914], ["O", 0.8596, 0.6998, 0.6311], ["O", 0.1692, 0.3673, 0.6333], ["O", 0.3422, 0.7546, 0.8593], ["O", 0.5515, 0.4635, 0.686], ["O", 0.9958, 0.3418, 0.6775], ["Hf", 0.9189, 0.827, 0.8717], ["O", 0.4925, 0.1748, 0.9124], ["O", 0.37, 0.1731, 0.6325], ["O", 0.5453, 0.4, 0.8522], ["O", 0.2748, 0.0332, 0.7548], ["O", 0.8122, 0.5984, 0.8591], ["O", 0.653, 0.7993, 0.9598], ["Hf", 0.9634, 0.6452, 0.7679], ["O", 0.3399, 0.8065, 0.9159], ["Hf", 0.7209, 0.4823, 0.712], ["Hf", 0.4247, 0.297, 0.9348], ["O", 0.6034, 0.2891, 0.7275], ["O", 0.2657, 0.3242, 0.7978], ["O", 0.2769, 0.4996, 0.6953], ["Hf", 0.3601, 0.2852, 0.8308], ["O", 0.5331, 0.9926, 0.9613], ["Pr", 0.0495, 0.4455, 0.7253], ["O", 0.8697, 0.4982, 0.738], ["O", 0.6069, 0.4494, 0.9108], ["O", 0.5288, 0.4611, 0.8007], ["Hf", 0.1091, 0.3686, 0.8147], ["Hf", 0.6705, 0.5932, 0.83], ["O", 0.0181, 0.4996, 0.9612], ["Hf", 0.8539, 0.3399, 0.6507], ["Pr", 0.3017, 0.9349, 0.8798], ["Hf", 0.6201, 0.3088, 0.8801], ["O", 0.4427, 0.6804, 0.746], ["O", 0.7332, 0.9103, 0.7433], ["Hf", 0.4175, 0.5343, 0.7804], ["O", 0.4597, 0.1452, 0.6814], ["Hf", 0.8989, 0.122, 0.7577], ["O", 0.7371, 0.0396, 0.7882], ["O", 0.8205, 0.2072, 0.7291], ["Hf", 0.0233, 0.7159, 0.6594], ["Pr", 0.0201, 0.9039, 0.942], ["O", 0.0308, 0.3221, 0.7735], ["Hf", 0.6623, 0.6282, 0.9337], ["Pr", 0.1483, 0.9828, 0.7946], ["Pr", 0.2561, 0.8663, 0.7243], ["Pr", 0.333, 0.5546, 0.8839], ["Hf", 0.5756, 0.1139, 0.8213], ["O", 0.1867, 0.1058, 0.8442], ["O", 0.4096, 0.4261, 0.7448], ["O", 0.1346, 0.6563, 0.7497], ["O", 0.6145, 0.2999, 0.9616], ["O", 0.689, 0.6383, 0.7274], ["O", 0.5247, 0.6775, 0.9131], ["O", 0.1469, 0.8945, 0.6811], ["O", 0.2844, 0.2809, 0.9047], ["O", 0.6524, 0.0102, 0.9088], ["O", 0.8392, 0.853, 0.6824], ["Hf", 0.8354, 0.9973, 0.8221], ["O", 0.7239, 0.3324, 0.6816], ["O", 0.9807, 0.8089, 0.7486], ["O", 0.7743, 0.2849, 0.905], ["O", 0.9529, 0.1979, 0.8353], ["O", 0.4739, 0.1289, 0.8587], ["O", 0.1729, 0.8331, 0.6296], ["O", 0.0972, 0.9844, 0.8949], ["O", 0.8343, 0.6129, 0.68], ["O", 0.6839, 0.3345, 0.6291], ["O", 0.3871, 0.141, 0.8097], ["O", 0.0058, 0.5207, 0.6325], ["Pr", 0.9493, 0.0932, 0.667], ["O", 0.9847, 0.2247, 0.8994], ["Hf", 0.3268, 0.9861, 0.6556], ["O", 0.0766, 0.7888, 0.86], ["Hf", 0.466, 0.5685, 0.7134], ["O", 0.4828, 0.9793, 0.631], ["O", 0.8308, 0.2084, 0.9599], ["O", 0.6561, 0.9795, 0.8429], ["O", 0.1541, 0.8089, 0.9614], ["O", 0.8296, 0.8102, 0.8311], ["Hf", 0.638, 0.1403, 0.709], ["Hf", 0.6518, 0.1733, 0.9387], ["Hf", 0.0145, 0.3361, 0.9372], ["O", 0.0921, 0.7506, 0.8017], ["O", 0.3838, 0.8714, 0.6808], ["O", 0.0219, 0.0264, 0.6322], ["O", 0.2297, 0.3565, 0.8525], ["O", 0.9823, 0.065, 0.7252], ["O", 0.4976, 0.4776, 0.9595], ["O", 0.3575, 0.6887, 0.963], ["Hf", 0.1168, 0.1691, 0.8781], ["O", 0.5544, 0.5007, 0.6329], ["O", 0.6676, 0.8188, 0.6325], ["Pr", 0.4726, 0.2523, 0.7655], ["O", 0.8224, 0.6734, 0.9606], ["Hf", 0.4618, 0.7627, 0.8282], ["Hf", 0.5359, 0.3194, 0.6559], ["Hf", 0.5279, 0.8382, 0.9343], ["O", 0.1031, 0.6196, 0.6826], ["O", 0.7302, 0.2455, 0.8528], ["O", 0.0427, 0.487, 0.8328], ["O", 0.3032, 0.5778, 0.808]]}, "structure_after_r2scan": {"lattice_angstrom": [[9.567, 5.524, 0.0], [-9.567, 5.524, 0.0], [0.0, 0.0, 47.305]], "sites_fractional": [["Ga", 0.004, 0.5045, 0.5919], ["Ga", 0.1683, 0.8344, 0.5911], ["Ga", 0.0054, 0.0041, 0.5952], ["Ga", 0.1696, 0.3374, 0.5956], ["Ga", 0.3388, 0.6691, 0.5956], ["Ga", 0.336, 0.1695, 0.593], ["Ga", 0.5081, 0.5023, 0.5943], ["Ga", 0.671, 0.8345, 0.5932], ["Ga", 0.5007, 0.0004, 0.5923], ["Ga", 0.6693, 0.3349, 0.59], ["Ga", 0.8391, 0.6736, 0.5926], ["Ga", 0.836, 0.1667, 0.5918], ["N", 0.1729, 0.668, 0.5798], ["N", 0.3354, 0.0029, 0.5792], ["N", 0.1716, 0.1731, 0.5805], ["N", 0.34, 0.5032, 0.5814], ["N", 0.5029, 0.8337, 0.5801], ["N", 0.502, 0.3349, 0.5791], ["N", 0.6704, 0.6687, 0.5795], ["N", 0.8365, 0.0007, 0.5798], ["N", 0.6679, 0.1659, 0.5789], ["N", 0.8374, 0.5048, 0.5792], ["N", 0.0044, 0.8387, 0.5789], ["N", 0.0032, 0.3366, 0.5797], ["Ga", 0.1682, 0.6667, 0.5383], ["Ga", 0.3337, 0.0009, 0.538], ["Ga", 0.167, 0.1678, 0.5391], ["Ga", 0.3342, 0.5004, 0.5395], ["Ga", 0.5001, 0.8326, 0.5387], ["Ga", 0.4994, 0.3337, 0.538], ["Ga", 0.6668, 0.6667, 0.5384], ["Ga", 0.834, 0.9996, 0.5386], ["Ga", 0.6667, 0.1659, 0.5378], ["Ga", 0.8344, 0.5015, 0.5379], ["Ga", 0.0003, 0.8347, 0.5382], ["Ga", 0.0011, 0.3338, 0.5384], ["N", 0.0, 0.5, 0.5247], ["N", 0.1667, 0.8333, 0.5247], ["N", 0.0, 0.0, 0.5247], ["N", 0.1667, 0.3333, 0.5247], ["N", 0.3333, 0.6667, 0.5247], ["N", 0.3333, 0.1667, 0.5247], ["N", 0.5, 0.5, 0.5247], ["N", 0.6667, 0.8333, 0.5247], ["N", 0.5, 0.0, 0.5247], ["N", 0.6667, 0.3333, 0.5247], ["N", 0.8333, 0.6667, 0.5247], ["N", 0.8333, 0.1667, 0.5247], ["Ga", 0.0, 0.5, 0.4833], ["Ga", 0.1667, 0.8333, 0.4833], ["Ga", 0.0, 0.0, 0.4833], ["Ga", 0.1667, 0.3333, 0.4833], ["Ga", 0.3333, 0.6667, 0.4833], ["Ga", 0.3333, 0.1667, 0.4833], ["Ga", 0.5, 0.5, 0.4833], ["Ga", 0.6667, 0.8333, 0.4833], ["Ga", 0.5, 0.0, 0.4833], ["Ga", 0.6667, 0.3333, 0.4833], ["Ga", 0.8333, 0.6667, 0.4833], ["Ga", 0.8333, 0.1667, 0.4833], ["N", 0.1667, 0.6667, 0.4698], ["N", 0.3333, 1.0, 0.4698], ["N", 0.1667, 0.1667, 0.4698], ["N", 0.3333, 0.5, 0.4698], ["N", 0.5, 0.8333, 0.4698], ["N", 0.5, 0.3333, 0.4698], ["N", 0.6667, 0.6667, 0.4698], ["N", 0.8333, 1.0, 0.4698], ["N", 0.6667, 0.1667, 0.4698], ["N", 0.8333, 0.5, 0.4698], ["N", 0.0, 0.8333, 0.4698], ["N", 1.0, 0.3333, 0.4698], ["Ga", 0.1667, 0.6667, 0.4284], ["Ga", 0.3333, 1.0, 0.4284], ["Ga", 0.1667, 0.1667, 0.4284], ["Ga", 0.3333, 0.5, 0.4284], ["Ga", 0.5, 0.8333, 0.4284], ["Ga", 0.5, 0.3333, 0.4284], ["Ga", 0.6667, 0.6667, 0.4284], ["Ga", 0.8333, 1.0, 0.4284], ["Ga", 0.6667, 0.1667, 0.4284], ["Ga", 0.8333, 0.5, 0.4284], ["Ga", 0.0, 0.8333, 0.4284], ["Ga", 1.0, 0.3333, 0.4284], ["N", 0.0, 0.5, 0.4149], ["N", 0.1667, 0.8333, 0.4149], ["N", 0.0, 0.0, 0.4149], ["N", 0.1667, 0.3333, 0.4149], ["N", 0.3333, 0.6667, 0.4149], ["N", 0.3333, 0.1667, 0.4149], ["N", 0.5, 0.5, 0.4149], ["N", 0.6667, 0.8333, 0.4149], ["N", 0.5, 0.0, 0.4149], ["N", 0.6667, 0.3333, 0.4149], ["N", 0.8333, 0.6667, 0.4149], ["N", 0.8333, 0.1667, 0.4149], ["Ga", 0.0, 0.5, 0.3735], ["Ga", 0.1667, 0.8333, 0.3735], ["Ga", 0.0, 0.0, 0.3735], ["Ga", 0.1667, 0.3333, 0.3735], ["Ga", 0.3333, 0.6667, 0.3735], ["Ga", 0.3333, 0.1667, 0.3735], ["Ga", 0.5, 0.5, 0.3735], ["Ga", 0.6667, 0.8333, 0.3735], ["Ga", 0.5, 0.0, 0.3735], ["Ga", 0.6667, 0.3333, 0.3735], ["Ga", 0.8333, 0.6667, 0.3735], ["Ga", 0.8333, 0.1667, 0.3735], ["N", 0.1667, 0.6667, 0.36], ["N", 0.3333, 1.0, 0.36], ["N", 0.1667, 0.1667, 0.36], ["N", 0.3333, 0.5, 0.36], ["N", 0.5, 0.8333, 0.36], ["N", 0.5, 0.3333, 0.36], ["N", 0.6667, 0.6667, 0.36], ["N", 0.8333, 1.0, 0.36], ["N", 0.6667, 0.1667, 0.36], ["N", 0.8333, 0.5, 0.36], ["N", 0.0, 0.8333, 0.36], ["N", 1.0, 0.3333, 0.36], ["H", 0.3333, 1.0, 0.3384], ["H", 0.1667, 0.1667, 0.3384], ["H", 0.3333, 0.5, 0.3384], ["H", 0.5, 0.8333, 0.3384], ["H", 0.6667, 0.6667, 0.3384], ["H", 0.6667, 0.1667, 0.3384], ["H", 0.8333, 0.5, 0.3384], ["H", 0.0, 0.8333, 0.3384], ["H", 1.0, 0.3333, 0.3384], ["Ga", 0.9955, 0.495, 0.0004], ["Ga", 0.1629, 0.8301, 0.0007], ["Ga", 0.9936, 0.0079, 0.0014], ["Ga", 0.1637, 0.3301, 0.9992], ["Ga", 0.3351, 0.6655, 0.0024], ["Ga", 0.3258, 0.1608, 0.9997], ["Ga", 0.4953, 0.4943, 0.9992], ["Ga", 0.6641, 0.8279, 0.9989], ["Ga", 0.4999, 0.9966, 0.0004], ["Ga", 0.6571, 0.3294, 0.9998], ["Ga", 0.828, 0.6643, 0.9992], ["Ga", 0.8296, 0.1667, 0.9991], ["N", 0.164, 0.6633, 0.0137], ["N", 0.3319, 0.996, 0.0129], ["N", 0.165, 0.1677, 0.0145], ["N", 0.3309, 0.4965, 0.0132], ["N", 0.5007, 0.832, 0.0141], ["N", 0.4925, 0.3287, 0.0139], ["N", 0.6613, 0.6614, 0.0134], ["N", 0.8221, 0.9983, 0.0139], ["N", 0.6638, 0.1663, 0.0134], ["N", 0.8286, 0.497, 0.0124], ["N", 0.9964, 0.8347, 0.0126], ["N", 0.997, 0.3298, 0.0136], ["Ga", 0.1662, 0.6662, 0.055], ["Ga", 0.3336, 1.0, 0.0546], ["Ga", 0.167, 0.1674, 0.0551], ["Ga", 0.3332, 0.4987, 0.0546], ["Ga", 0.5012, 0.8338, 0.0551], ["Ga", 0.4989, 0.3329, 0.0547], ["Ga", 0.6658, 0.666, 0.0545], ["Ga", 0.831, 0.9999, 0.0548], ["Ga", 0.6669, 0.1669, 0.0546], ["Ga", 0.8324, 0.4996, 0.0543], ["Ga", 0.9992, 0.8336, 0.0544], ["Ga", 0.9997, 0.3324, 0.0547], ["N", 0.0, 0.5, 0.0684], ["N", 0.1667, 0.8333, 0.0684], ["N", 0.0, 0.0, 0.0684], ["N", 0.1667, 0.3333, 0.0684], ["N", 0.3333, 0.6667, 0.0684], ["N", 0.3333, 0.1667, 0.0684], ["N", 0.5, 0.5, 0.0684], ["N", 0.6667, 0.8333, 0.0684], ["N", 0.5, 0.0, 0.0684], ["N", 0.6667, 0.3333, 0.0684], ["N", 0.8333, 0.6667, 0.0684], ["N", 0.8333, 0.1667, 0.0684], ["Ga", 0.0, 0.5, 0.1098], ["Ga", 0.1667, 0.8333, 0.1098], ["Ga", 0.0, 0.0, 0.1098], ["Ga", 0.1667, 0.3333, 0.1098], ["Ga", 0.3333, 0.6667, 0.1098], ["Ga", 0.3333, 0.1667, 0.1098], ["Ga", 0.5, 0.5, 0.1098], ["Ga", 0.6667, 0.8333, 0.1098], ["Ga", 0.5, 0.0, 0.1098], ["Ga", 0.6667, 0.3333, 0.1098], ["Ga", 0.8333, 0.6667, 0.1098], ["Ga", 0.8333, 0.1667, 0.1098], ["N", 0.1667, 0.6667, 0.1233], ["N", 0.3333, 1.0, 0.1233], ["N", 0.1667, 0.1667, 0.1233], ["N", 0.3333, 0.5, 0.1233], ["N", 0.5, 0.8333, 0.1233], ["N", 0.5, 0.3333, 0.1233], ["N", 0.6667, 0.6667, 0.1233], ["N", 0.8333, 1.0, 0.1233], ["N", 0.6667, 0.1667, 0.1233], ["N", 0.8333, 0.5, 0.1233], ["N", 0.0, 0.8333, 0.1233], ["N", 1.0, 0.3333, 0.1233], ["Ga", 0.1667, 0.6667, 0.1647], ["Ga", 0.3333, 1.0, 0.1647], ["Ga", 0.1667, 0.1667, 0.1647], ["Ga", 0.3333, 0.5, 0.1647], ["Ga", 0.5, 0.8333, 0.1647], ["Ga", 0.5, 0.3333, 0.1647], ["Ga", 0.6667, 0.6667, 0.1647], ["Ga", 0.8333, 1.0, 0.1647], ["Ga", 0.6667, 0.1667, 0.1647], ["Ga", 0.8333, 0.5, 0.1647], ["Ga", 0.0, 0.8333, 0.1647], ["Ga", 1.0, 0.3333, 0.1647], ["N", 0.0, 0.5, 0.1782], ["N", 0.1667, 0.8333, 0.1782], ["N", 0.0, 0.0, 0.1782], ["N", 0.1667, 0.3333, 0.1782], ["N", 0.3333, 0.6667, 0.1782], ["N", 0.3333, 0.1667, 0.1782], ["N", 0.5, 0.5, 0.1782], ["N", 0.6667, 0.8333, 0.1782], ["N", 0.5, 0.0, 0.1782], ["N", 0.6667, 0.3333, 0.1782], ["N", 0.8333, 0.6667, 0.1782], ["N", 0.8333, 0.1667, 0.1782], ["Ga", 0.0, 0.5, 0.2196], ["Ga", 0.1667, 0.8333, 0.2196], ["Ga", 0.0, 0.0, 0.2196], ["Ga", 0.1667, 0.3333, 0.2196], ["Ga", 0.3333, 0.6667, 0.2196], ["Ga", 0.3333, 0.1667, 0.2196], ["Ga", 0.5, 0.5, 0.2196], ["Ga", 0.6667, 0.8333, 0.2196], ["Ga", 0.5, 0.0, 0.2196], ["Ga", 0.6667, 0.3333, 0.2196], ["Ga", 0.8333, 0.6667, 0.2196], ["Ga", 0.8333, 0.1667, 0.2196], ["N", 0.1667, 0.6667, 0.2331], ["N", 0.3333, 1.0, 0.2331], ["N", 0.1667, 0.1667, 0.2331], ["N", 0.3333, 0.5, 0.2331], ["N", 0.5, 0.8333, 0.2331], ["N", 0.5, 0.3333, 0.2331], ["N", 0.6667, 0.6667, 0.2331], ["N", 0.8333, 1.0, 0.2331], ["N", 0.6667, 0.1667, 0.2331], ["N", 0.8333, 0.5, 0.2331], ["N", 0.0, 0.8333, 0.2331], ["N", 1.0, 0.3333, 0.2331], ["H", 0.3333, 1.0, 0.2547], ["H", 0.1667, 0.1667, 0.2547], ["H", 0.3333, 0.5, 0.2547], ["H", 0.5, 0.8333, 0.2547], ["H", 0.6667, 0.6667, 0.2547], ["H", 0.6667, 0.1667, 0.2547], ["H", 0.8333, 0.5, 0.2547], ["H", 0.0, 0.8333, 0.2547], ["H", 1.0, 0.3333, 0.2547], ["O", 0.6779, 0.0375, 0.6785], ["Hf", 0.1856, 0.5159, 0.6593], ["O", 0.1394, 0.5122, 0.9138], ["O", 0.4629, 0.9133, 0.8005], ["O", 0.1545, 0.336, 0.9604], ["O", 0.8919, 0.0037, 0.868], ["Hf", 0.6915, 0.6749, 0.6583], ["O", 0.8193, 0.7603, 0.9077], ["O", 0.5061, 0.9826, 0.7362], ["O", 0.9722, 0.0329, 0.9645], ["Hf", 0.5612, 0.8808, 0.7652], ["Hf", 0.9759, 0.6236, 0.833], ["O", 0.3028, 0.1471, 0.9614], ["O", 0.8229, 0.5778, 0.8027], ["O", 0.5716, 0.7345, 0.794], ["Hf", 0.8491, 0.8518, 0.7237], ["Hf", 0.5286, 0.8618, 0.6592], ["O", 0.8349, 0.1772, 0.6309], ["Hf", 0.189, 0.6666, 0.9429], ["O", 0.9681, 0.0402, 0.7887], ["Hf", 0.7884, 0.1319, 0.8769], ["O", 0.5459, 0.7107, 0.6812], ["O", 0.5315, 0.6488, 0.8484], ["O", 0.3401, 0.6727, 0.6357], ["O", 0.6381, 0.2428, 0.7906], ["O", 0.8523, 0.6956, 0.6313], ["O", 0.166, 0.3669, 0.6336], ["O", 0.3385, 0.7557, 0.8592], ["O", 0.544, 0.4626, 0.686], ["O", 0.9881, 0.3375, 0.6778], ["Hf", 0.9144, 0.8269, 0.8713], ["O", 0.4857, 0.171, 0.9128], ["O", 0.3658, 0.171, 0.6326], ["O", 0.5428, 0.3991, 0.8519], ["O", 0.2713, 0.0364, 0.7549], ["O", 0.8103, 0.6022, 0.8588], ["O", 0.6459, 0.7966, 0.9598], ["Hf", 0.9598, 0.6479, 0.7674], ["O", 0.3351, 0.8065, 0.9159], ["Hf", 0.7129, 0.4818, 0.7125], ["Hf", 0.4192, 0.2948, 0.9346], ["O", 0.5955, 0.2881, 0.7279], ["O", 0.2608, 0.3238, 0.7974], ["O", 0.2666, 0.4988, 0.6964], ["Hf", 0.3559, 0.2881, 0.8307], ["O", 0.5309, 0.9913, 0.9613], ["Pr", 0.0389, 0.4429, 0.7252], ["O", 0.8638, 0.5001, 0.7378], ["O", 0.6015, 0.4464, 0.9108], ["O", 0.5225, 0.4608, 0.8007], ["Hf", 0.1047, 0.3691, 0.8142], ["Hf", 0.6671, 0.5933, 0.8298], ["O", 0.0168, 0.4975, 0.9613], ["Hf", 0.8471, 0.3372, 0.6511], ["Pr", 0.2953, 0.9335, 0.8802], ["Hf", 0.6127, 0.3033, 0.8797], ["O", 0.4387, 0.6807, 0.746], ["O", 0.7302, 0.9101, 0.7438], ["Hf", 0.4134, 0.537, 0.7803], ["O", 0.4558, 0.1436, 0.6816], ["Hf", 0.8949, 0.1223, 0.7572], ["O", 0.7341, 0.0418, 0.7879], ["O", 0.8153, 0.2092, 0.7291], ["Hf", 0.0163, 0.716, 0.6601], ["Pr", 0.0091, 0.8913, 0.9411], ["O", 0.0292, 0.3244, 0.7724], ["Hf", 0.6556, 0.6249, 0.9332], ["Pr", 0.1449, 0.9846, 0.7953], ["Pr", 0.2508, 0.8667, 0.7246], ["Pr", 0.3275, 0.5568, 0.8828], ["Hf", 0.5697, 0.1159, 0.8203], ["O", 0.1798, 0.1055, 0.8438], ["O", 0.4058, 0.4256, 0.7449], ["O", 0.1299, 0.6579, 0.7494], ["O", 0.6142, 0.2986, 0.9616], ["O", 0.6825, 0.6395, 0.7274], ["O", 0.5155, 0.6723, 0.9133], ["O", 0.1423, 0.8932, 0.6818], ["O", 0.2799, 0.2804, 0.9047], ["O", 0.6492, 0.0071, 0.9087], ["O", 0.8304, 0.8528, 0.6822], ["Hf", 0.8328, 0.9993, 0.8215], ["O", 0.7179, 0.335, 0.6817], ["O", 0.9782, 0.8115, 0.7482], ["O", 0.7672, 0.281, 0.9044], ["O", 0.9483, 0.1992, 0.8351], ["O", 0.467, 0.1265, 0.8587], ["O", 0.1665, 0.8304, 0.6301], ["O", 0.0932, 0.9821, 0.8952], ["O", 0.8286, 0.6165, 0.681], ["O", 0.6779, 0.3309, 0.6291], ["O", 0.3821, 0.1421, 0.8099], ["O", 0.9988, 0.5148, 0.6326], ["Pr", 0.9345, 0.0897, 0.6674], ["O", 0.9794, 0.2228, 0.8994], ["Hf", 0.3209, 0.9841, 0.6559], ["O", 0.074, 0.7911, 0.8594], ["Hf", 0.4577, 0.5667, 0.7135], ["O", 0.4764, 0.9761, 0.6311], ["O", 0.8284, 0.2078, 0.9597], ["O", 0.6525, 0.9768, 0.8426], ["O", 0.1455, 0.8046, 0.9613], ["O", 0.8253, 0.8116, 0.8308], ["Hf", 0.6307, 0.1411, 0.7096], ["Hf", 0.6482, 0.1714, 0.9383], ["Hf", 0.0133, 0.3334, 0.9372], ["O", 0.0878, 0.7533, 0.8013], ["O", 0.3774, 0.869, 0.6812], ["O", 0.0174, 0.0238, 0.6327], ["O", 0.2255, 0.3569, 0.8525], ["O", 0.9742, 0.0657, 0.7236], ["O", 0.4944, 0.4751, 0.9597], ["O", 0.3503, 0.687, 0.963], ["Hf", 0.1128, 0.1684, 0.8782], ["O", 0.5496, 0.4982, 0.6328], ["O", 0.6612, 0.8176, 0.6327], ["Pr", 0.4601, 0.254, 0.7655], ["O", 0.8164, 0.6721, 0.9605], ["Hf", 0.4618, 0.7668, 0.8284], ["Hf", 0.5307, 0.318, 0.6561], ["Hf", 0.5236, 0.8368, 0.934], ["O", 0.0928, 0.6156, 0.6827], ["O", 0.7232, 0.2426, 0.8521], ["O", 0.0372, 0.4874, 0.8319], ["O", 0.2992, 0.577, 0.8085]]}, "definitions": "The barrier for holes is the channel's valence edge less the insulator's, and that for electrons is the insulator's conduction edge less the channel's. By our own rule, the glass's valence edge passes over one filled level for every 20 anions, which in oxides usually puts it 0.2 to 0.7 eV under the highest, and with nitrogen can put it further. Its conduction edge passes over up to as many empty levels that are spread over fewer than ten atoms.", "run_times": ["r²SCAN and HSE06 on the channel's crystal in our DFT code (4 atoms): 11 s on 16 vCPUs (Intel Xeon).", "melt, quench and vibrations of the glass with PET-MAD, 6 runs (87 atoms): 1,270 to 1,957 s each on 4 vCPUs (AMD EPYC).", "r²SCAN relaxation of the glass in our DFT code, 6 runs (87 atoms): 166 to 411 s each on 16 vCPUs (AMD EPYC, Intel Xeon).", "levels of the glass in our DFT code, once with HSE06 and twice with dielectric-dependent PBE0, 6 runs (87 atoms): 377 to 955 s each on 16 vCPUs (AMD EPYC, Intel Xeon).", "melt and quench of the insulator on the channel with PET-MAD, 10 runs (293 atoms): 583 to 1,650 s each on 16 vCPUs (AMD EPYC, Intel Xeon).", "r²SCAN relaxation of the stack in our DFT code, 10 runs (383 atoms): 547 to 2,046 s each on 16 vCPUs (AMD EPYC, Intel Xeon)."]}